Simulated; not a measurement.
{"formula": "ScCrP", "space_group": "P-62m", "property": "plasma frequency and Fermi velocity", "method": {"name": "r²SCAN", "program": "The DFT code and BoltzTraP2 26.3.1", "known_error": "In our tests on 28 metals, its plasma frequencies missed the measured ones by 13% in the median and were mostly too high, most of all in the magnets Fe and FeSn, at 1.7 and 2.6 times the measured."}, "notes": ["BoltzTraP2 interpolated the bands from 331 irreducible k-points. The sums over the Fermi surface are at 300 K, without spin–orbit coupling. The plasma frequency is Drude's, unscreened. All electrons are taken to have one mean free path λ, which isn't calculated. Correlations that make electrons heavier are left out.", "These are the figures of the magnetic order that is given, and can change much with that order.", "The remaining notes are on the crystal's structure and ground state.", "r²SCAN puts the magnetic metals Cr, Fe and Co too low in energy beside many of their compounds, so one that has been made can seem unstable, most of all where that element is among its competing phases.", "A non-collinear magnetic order, of which none was calculated, may be lower.", "r²SCAN can give a metal moments that are too large, or that the real one lacks, and can choose the wrong order."], "caution": "The crystal's structure or ground state is in some doubt; see the notes after the results.", "values": {"plasma_frequency_eV": 1.8, "rms_fermi_velocity_1e5_m_per_s": 1.92, "resistivity_times_mean_free_path_1e-16_ohm_m2": 32.4, "lowest_plasma_frequency_eV": 0.95, "highest_plasma_frequency_eV": 2.81, "resistivity_times_mean_free_path_along_best_axis_1e-16_ohm_m2": 14.4, "resistivity_times_mean_free_path_along_worst_axis_1e-16_ohm_m2": 86.7}, "structure": {"cell": {"a": 6.598, "c": 3.598}, "sites": [["Sc", "3f", 0.4048, 0, 0], ["Cr", "3g", 0.7587, 0, 0.5], ["P", "1a", 0, 0, 0], ["P", "2d", "1/3", "2/3", 0.5]], "relaxed_in": "r²SCAN", "starting_structure": "a calculated one from the Open Quantum Materials Database"}, "ground_state": {"method": "r²SCAN", "program": "dft", "energy_above_hull_meV_per_atom": 151, "magnetic_order": "antiferromagnetic"}, "notes_on_the_results": {"notes": ["The plasma frequency is 0.95 eV in the ab plane and 2.81 along c, with a root mean square of 1.80. On their own k-mesh, these sums have 0.51 states per eV and atom at the Fermi level.", "The resistivity times λ is 86.7 × 10⁻¹⁶ Ω m² in the ab plane and 14.4 along c, with a harmonic mean of 32.4.", "The remaining notes are on the crystal's structure and ground state.", "In its magnetic order, a distortion shifts atoms by up to 0.02 Å, which is averaged out in the structure that is given."]}, "run_times": {"this_property": ["r²SCAN single point with band energies, 5 runs (18 atoms, 512 k-points, spin-polarised): from 48 s (bands at 54 k-points) to 5.2 min (bands at 320 k-points) on 16 vCPUs, summing to 11 min.", "BoltzTraP2, band interpolation and Boltzmann transport, 3 runs (18 atoms): from 3 s (14 bands, 54 irreducible k-points) to 5 s (16 bands, 331 irreducible k-points) on 4 vCPUs (AMD EPYC), summing to 12 s.", "Together these used 3.0 vCPU-hours."]}}